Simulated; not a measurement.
{"formula": "Cs2KSb2Cl9", "space_group": "P-3m1", "property": "refractive index and optical absorption", "method": {"name": "r²SCAN+rVV10 by independent particles, moved to HSE06's gap, without excitons, local fields, phonons or spin–orbit coupling", "program": "dft", "known_error": "In our tests on 54 crystals with direct gaps over 1.2 eV, it missed the refractive index measured below the gap by 3% on average, while Abbe numbers were about a quarter too high, and absorption near the edge was often only half the measured."}, "notes": ["If p, d or f levels of Sb form a band edge, spin–orbit coupling mixes them, which can shrink the spread between polarisations.", "The onsets share the error of HSE06's gap. In our tests on 31 oxides and halides of Zn, Cd, Ga, In, Ge, Sn or Sb, HSE06's gap was nearly always narrower than the measured one, by 0.55 eV on average.", "The remaining notes are on the crystal's structure and ground state.", "The gap of a halide in r²SCAN+rVV10 is typically 25 to 35% too narrow, by our tests.", "With spin–orbit coupling a gap in r²SCAN+rVV10 is usually too narrow, so it needn't be nearer the real one than the gap without."], "caution": "Some of these results are doubtful; see the notes after them.", "values": {"refractive_index_at_long_wavelengths": 2.0, "electronic_permittivity": 3.98, "refractive_index_at_589_nm": 2.13, "refractive_index_at_589_nm_by_polarisation": {"across c": 2.13, "along c": 2.12}, "birefringence_at_long_wavelengths": 0.002, "birefringence_at_589_nm": 0.011, "abbe_number": 8.1, "onset_of_direct_absorption_at_1_per_μm_eV": 3.0, "onset_above_band_gap_eV": 0.08, "onset_of_direct_absorption_at_10_per_μm_eV": 3.23, "direct_absorption_at_589_nm_per_μm": 0, "efficiency_of_an_ideal_solar_cell_0.5_μm_thick_by_direct_absorption_percent": 4.4}, "structure": {"cell": {"a": 7.417, "c": 9.251}, "sites": [["Cs", "2d", "1/3", "2/3", 0.3332], ["K", "1a", 0, 0, 0], ["Sb", "2d", "1/3", "2/3", 0.8097], ["Cl", "3e", 0.5, 0, 0], ["Cl", "6i", 0.1685, 0.8315, 0.6637]], "relaxed_in": "r²SCAN+rVV10", "starting_structure": "a calculated one, made by putting other elements into a structure from the Materials Project or the Crystallography Open Database and relaxing it with the learned potential PET-OMat"}, "ground_state": {"method": "r²SCAN+rVV10", "program": "dft", "energy_above_hull_meV_per_atom": 22, "magnetic_order": "none"}, "notes_on_the_results": {"notes": ["Every transition is moved up by 0.46 eV, which makes the least direct gap 2.96 eV, as in HSE06. The band gap in HSE06 is 2.91 eV, and without phonons nothing is absorbed between the two.", "The transition across r²SCAN+rVV10's least direct gap, at Γ, is allowed: its Kane energy 2|p|²/m is 2.11 eV, as a mean over polarisations (0.00 across c and 6.3 along c).", "Some polarisation reaches 1 per μm at 2.96 eV, and at 3.16 eV all of them do, a spread of 0.20 eV. By axis, it is first reached at 3.16 eV across c and 2.96 eV along c.", "Up to 10 eV, the mean ε₂, smoothed by 0.1 eV, has peaks of 4.5 at 3.8 eV, 2.2 at 4.9 eV, 4.7 at 6.4 eV and 4.2 at 9.4 eV.", "Sunlight (AM1.5G) offers 2.4 mA/cm² above the band gap of 2.91 eV, of which a film 500 nm thick on a mirror, with no reflection at its front, absorbs 1.9. With only the radiative loss of a perfect absorber with that gap, a film's efficiency would be 4.4%.", "Spin–orbit coupling, which is left out, narrows the least direct gap by 0.18 eV, and may move the onsets by as much."]}, "run_times": {"this_property": ["HSE06 single point with band energies (14 atoms, 18 k-points, bands at 3 k-points): 14 s on 16 vCPUs (AMD EPYC).", "r²SCAN+rVV10 single point with independent-particle optics (14 atoms, 36 k-points, 137 bands, k·p interpolation between the k-points): 52 s on 4 vCPUs (Intel Xeon).", "r²SCAN+rVV10 single point with independent-particle optics (14 atoms, 36 k-points, 1 k-point for the optics, 32 empty bands): 35 s on 4 vCPUs (Intel Xeon).", "Together these used 9.5 vCPU-minutes."]}}